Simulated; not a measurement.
{"material": "amorphous Ta₅₂Bi₃₅Ge₁₃ oxide", "nominal_atomic_percent": {"Bi": 11.35, "Ge": 4.21, "O": 67.59, "Ta": 16.86}, "how_its_cells_were_made": "The learned potential PET-MAD-S 1.6 cooled 6 melts of about 99 atoms (starting temperature 4000 to 4500 K) at 88 to 99 K/ps, with its pressure corrected to DFT's, to 45% of their starting temperature, and then to 300 K in a few ps. VASP, in r²SCAN+rVV10 without spin, then relaxed each glass's atoms and volume at 0 K. Springs kept the hot anions from pairing. So fast a quench leaves more disorder than a real glass has, and the composition may really crystallise or unmix.", "cells": 6, "density": {"method": "The volume that VASP's r²SCAN+rVV10 gave after the learned potential's quench.", "known_error": "It was 4% from the measured density (root mean square) in 45 oxide glasses and dense films.", "g_per_cm3": 7.63}, "thermal_conductivity": {"method": "Calculated by the harmonic theory of Allen and Feldman, in r²SCAN+rVV10 without spin, by our plane-wave PAW DFT code. That relaxed each cell's atoms again at its volume, to 0.003 eV/Å, and found its force constants by perturbation theory, at 500 eV and Γ. They were interpolated to 4×4×4 wavevectors, with the long-ranged forces of the Born charges. A mode's diffusivity sums its couplings to the others by the heat flux, and we gave that sum's delta function a Gaussian's standard deviation of 0.97 to 1 meV, which is four spacings of the lower half of the modes. The modes have Bose–Einstein statistics, and the structure is frozen at every temperature. Anharmonicity, the long free paths of sound waves, any electrons' heat and a film's interfaces are left out.", "known_error": "It usually reads low, and it failed its check on films. For about 55 bulk oxide glasses at room temperature, it gave a median 0.8 of the measured value, and 0.65 to 1.1 for eight in ten. About a quarter of those were measured as diffusivities, which we multiplied by our own heat capacities. For 19 oxide and nitride films the median was 0.8 too, but that range was 0.5 to 1.6, and it predicted the changes between one laboratory's films no better than assuming none. In–Zn and In–Ga–Zn oxides read 0.45 to 0.75, and no oxide of Hf or Zr could be checked. Other temperatures are nearly unchecked, and the cold values can be much lower still, as Si₃N₄'s was at 100 K.", "numerical_tests": "In tests on three to fourteen oxide cells each, other k-points, a higher cutoff or HSE06 moved the value at 300 K by under 2%. Twice the atoms moved Al₂O₃'s by 2%, and SiO₂'s by −1 ± 8%. VASP's force constants, with our own sum, agreed within 3% in two cells.", "cautions": ["Some of these results are doubtful; see the notes after them."], "at_300_k_w_per_m_k": 0.583, "its_standard_error_over_the_cells": 0.01, "by_cell_at_300_k_w_per_m_k": {"1": 0.602, "2": 0.595, "3": 0.551, "4": 0.527, "5": 0.595, "6": 0.625}, "thermal_diffusivity_at_300_k_mm2_per_s": 0.273, "by_temperature_w_per_m_k": {"100 K": 0.309, "150 K": 0.412, "200 K": 0.487, "250 K": 0.542, "300 K": 0.583, "400 K": 0.635, "500 K": 0.665, "600 K": 0.683}, "notes_on_the_results": {"cautions": ["In cells 5 and 6, some interpolated modes away from Γ are imaginary, and are left out."]}}, "minimum_thermal_conductivity": {"method": "Cahill and Pohl's formula, for comparison, with the speeds of sound from Voigt's averages of VASP's r²SCAN+rVV10 elastic constants. For those a learned potential proposed how the ions follow a strain.", "known_error": "For about 75 oxides and nitrides, the value at 300 K was a median 1.0 times the measured one, and 0.7 to 1.6 for eight in ten. Such cells' Young's moduli average about a fifth under the measured ones, so the speeds are probably a tenth low.", "longitudinal_and_transverse_speeds_km_per_s": [3.53, 1.9], "at_300_k_w_per_m_k": 0.64, "at_high_temperature_w_per_m_k": 0.68}, "thermodynamics": {"method": "Our harmonic sums over the same r²SCAN+rVV10 modes of our DFT code, at constant volume.", "known_error": "They weren't checked against measurements. They leave out anharmonicity, expansion, the glass transition and the configurational entropy.", "heat_capacity_j_per_g_k": {"100 K": 0.133, "150 K": 0.187, "200 K": 0.227, "250 K": 0.257, "300 K": 0.28, "400 K": 0.31, "500 K": 0.327, "600 K": 0.338}, "vibrational_entropy_at_300_k_j_per_k_and_mole_of_atoms": 22.9, "zero_point_energy_mev_per_atom": 65.9}, "vibrations": {"method": "Our sums over the same harmonic r²SCAN+rVV10 modes and Allen–Feldman diffusivities of our DFT code, with the cells pooled. A participation ratio is 1 where all atoms share a mode's energy equally.", "known_error": "They weren't checked against measurements. In four cells of various glasses, VASP's wavenumbers agreed within about 5 cm⁻¹ (root mean square). So small a cell describes the lowest band poorly, and overstates a localised mode's participation ratio.", "columns": ["per cent of the modes", "their mean diffusivity in mm²/s", "per cent of the conductivity at 300 K", "their mean participation ratio at Γ", "per cent of the infrared intensity at Γ, by the Born charges of every cell"], "by_wavenumber_per_cm": {"0 to 50": [4.5, 0.505, 10.9, 0.19, 0.3], "50 to 100": [11.0, 0.317, 16.6, 0.23, 1.6], "100 to 150": [9.6, 0.27, 12.1, 0.32, 2.7], "150 to 200": [8.9, 0.23, 9.2, 0.36, 3.6], "200 to 250": [8.0, 0.248, 8.7, 0.35, 6.4], "250 to 300": [7.5, 0.285, 8.9, 0.35, 8.4], "300 to 350": [7.0, 0.283, 7.8, 0.33, 8.9], "350 to 400": [6.1, 0.255, 5.7, 0.31, 6.5], "400 to 450": [6.0, 0.22, 4.5, 0.25, 6.9], "450 to 500": [5.4, 0.209, 3.6, 0.21, 6.3], "500 to 550": [3.8, 0.183, 2.1, 0.17, 6.7], "550 to 600": [3.3, 0.209, 1.8, 0.15, 6.4], "600 to 650": [3.5, 0.235, 1.9, 0.17, 10.0], "650 to 700": [3.5, 0.255, 1.9, 0.18, 8.9], "700 to 750": [3.2, 0.264, 1.6, 0.18, 7.2], "750 to 800": [2.2, 0.316, 1.2, 0.15, 3.7], "800 to 850": [2.3, 0.238, 0.8, 0.17, 2.8], "850 to 900": [1.9, 0.161, 0.4, 0.13, 1.3], "900 to 950": [1.7, 0.085, 0.2, 0.09, 1.2], "950 to 1000": [0.6, 0.036, 0.0, 0.04, 0.3]}}, "dielectric_response": {"method": "Perturbation theory in r²SCAN+rVV10 by our DFT code, on a shifted 2×2×2 mesh, with the ions' part from the harmonic modes at Γ. One soft mode can dominate that part in a cell, so these are medians over every cell.", "known_error": "These weren't themselves checked against measurements. In 356 oxide cells both constants were a median 2% above those of a method in VASP, whose static constant erred by about 25% against measured oxides. That one was 1.6 to 1.8 times too high for five of nine films with much La or Zr, and only 0.4 to 0.6 of the four highest measured constants, those of Nb₂O₅, SrTa₂O₆, LaLuO₃ and a bismuth borate.", "electronic_dielectric_constant": 4.45, "static_dielectric_constant": 24.2, "mean_born_charges_e": {"Bi": 4.37, "Ge": 3.9, "O": -2.48, "Ta": 6.05}}, "run_times": ["r²SCAN+rVV10 relaxation, perturbation theory with a field and Allen–Feldman sums in our DFT code, 6 runs (98 to 102 atoms): 508 to 730 s each on 16 vCPUs (AMD EPYC)."]}